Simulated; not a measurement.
{"formula": "ScInO3", "space_group": "R-3", "property": "shifts of the vibrations at Γ with pressure", "method": {"name": "harmonic modes at Γ, from force constants by perturbation theory in r²SCAN, in cells with 2% less and more volume, with the shape and atoms relaxed", "program": "The DFT code, with our own scripts for the modes and their slopes", "known_error": "In our tests on 14 insulators without moments, half of 62 measured slopes, all under 10 cm⁻¹ per GPa, were met within 0.4, and nine in ten within 1.1."}, "notes": ["A Grüneisen parameter is −d ln ν/d ln V, and a slope is that times the frequency over the bulk modulus, both at zero pressure and 0 K.", "In our tests, two codes' Grüneisen parameters differed by up to 0.15 for lines above 170 cm⁻¹, and mostly by up to 0.4 for those from 90 to 150, and none under 90 was compared. For a line near 90 cm⁻¹ that pressure softens fast, they were −5.9 and −4.4.", "Polar modes are taken at their transverse frequencies.", "The remaining notes are on the crystal's structure and ground state.", "The gap in r²SCAN is typically 20 to 30% too narrow, by our tests."], "structure": {"cell": {"a": 5.418, "c": 14.408}, "sites": [["Sc", "6c", 0, 0, 0.1455], ["In", "6c", 0, 0, 0.3579], ["O", "18f", 0.0082, 0.3029, 0.7519]], "relaxed_in": "r²SCAN", "starting_structure": "a calculated one from the Open Quantum Materials Database"}, "values": {"highest_mode_slope_cm-1_per_GPa": 4.9, "highest_mode_gruneisen_parameter": 1.42, "least_gruneisen_parameter_of_modes_from_50_cm-1": 0.84, "modes": [{"frequency_cm-1": 143, "symmetry": "Ag", "allowed_in": "Raman", "gruneisen_parameter": 1.4, "slope_cm-1_per_GPa": 1.1, "kinetic_energy_and_motion": "In 93%"}, {"frequency_cm-1": 195, "symmetry": "Eg", "allowed_in": "Raman", "gruneisen_parameter": 1.04, "slope_cm-1_per_GPa": 1.1, "kinetic_energy_and_motion": "In 92%"}, {"frequency_cm-1": 216, "symmetry": "Eu", "allowed_in": "infrared", "gruneisen_parameter": 1.67, "slope_cm-1_per_GPa": 2.0, "kinetic_energy_and_motion": "Sc 48%, In 38%"}, {"frequency_cm-1": 241, "symmetry": "Ag", "allowed_in": "Raman", "gruneisen_parameter": 1.31, "slope_cm-1_per_GPa": 1.7, "kinetic_energy_and_motion": "Sc 93%"}, {"frequency_cm-1": 255, "symmetry": "Au", "allowed_in": "infrared", "gruneisen_parameter": 1.27, "slope_cm-1_per_GPa": 1.8, "kinetic_energy_and_motion": "O 68%, In 31%; stretches In–O"}, {"frequency_cm-1": 271, "symmetry": "Eg", "allowed_in": "Raman", "gruneisen_parameter": 0.84, "slope_cm-1_per_GPa": 1.3, "kinetic_energy_and_motion": "O 97%"}, {"frequency_cm-1": 311, "symmetry": "Eu", "allowed_in": "infrared", "gruneisen_parameter": 1.47, "slope_cm-1_per_GPa": 2.5, "kinetic_energy_and_motion": "O 81%, Sc 18%"}, {"frequency_cm-1": 320, "symmetry": "Eg", "allowed_in": "Raman", "gruneisen_parameter": 1.21, "slope_cm-1_per_GPa": 2.1, "kinetic_energy_and_motion": "Sc 71%, O 27%"}, {"frequency_cm-1": 341, "symmetry": "Au", "allowed_in": "infrared", "gruneisen_parameter": 0.87, "slope_cm-1_per_GPa": 1.6, "kinetic_energy_and_motion": "Sc 71%, O 15%"}, {"frequency_cm-1": 374, "symmetry": "Ag", "allowed_in": "Raman", "gruneisen_parameter": 0.94, "slope_cm-1_per_GPa": 1.9, "kinetic_energy_and_motion": "O 99%"}, {"frequency_cm-1": 408, "symmetry": "Eg", "allowed_in": "Raman", "gruneisen_parameter": 1.94, "slope_cm-1_per_GPa": 4.4, "kinetic_energy_and_motion": "O 74%, Sc 23%; stretches Sc–O and In–O"}, {"frequency_cm-1": 409, "symmetry": "Eu", "allowed_in": "infrared", "gruneisen_parameter": 2.26, "slope_cm-1_per_GPa": 5.1, "kinetic_energy_and_motion": "O 87%; stretches Sc–O and In–O"}, {"frequency_cm-1": 478, "symmetry": "Au", "allowed_in": "infrared", "gruneisen_parameter": 2.03, "slope_cm-1_per_GPa": 5.4, "kinetic_energy_and_motion": "O 94%; stretches In–O and Sc–O"}, {"frequency_cm-1": 481, "symmetry": "Ag", "allowed_in": "Raman", "gruneisen_parameter": 1.64, "slope_cm-1_per_GPa": 4.4, "kinetic_energy_and_motion": "O 98%; stretches In–O and Sc–O"}, {"frequency_cm-1": 485, "symmetry": "Eu", "allowed_in": "infrared", "gruneisen_parameter": 1.78, "slope_cm-1_per_GPa": 4.8, "kinetic_energy_and_motion": "O 96%; stretches In–O and Sc–O"}, {"frequency_cm-1": 559, "symmetry": "Eg", "allowed_in": "Raman", "gruneisen_parameter": 1.82, "slope_cm-1_per_GPa": 5.6, "kinetic_energy_and_motion": "O 97%; stretches In–O and Sc–O"}, {"frequency_cm-1": 570, "symmetry": "Au", "allowed_in": "infrared", "gruneisen_parameter": 1.33, "slope_cm-1_per_GPa": 4.2, "kinetic_energy_and_motion": "O 100%; stretches Sc–O and In–O"}, {"frequency_cm-1": 632, "symmetry": "Ag", "allowed_in": "Raman", "gruneisen_parameter": 1.42, "slope_cm-1_per_GPa": 4.9, "kinetic_energy_and_motion": "O 100%; stretches In–O and Sc–O"}], "bulk_modulus_GPa": 181, "percent_change_of_axes_for_1_percent_of_volume": {"a": 0.27, "c": 0.47}}, "ground_state": {"method": "r²SCAN", "program": "dft", "energy_above_hull_meV_per_atom": 37, "magnetic_order": "none"}, "notes_on_the_results": {"notes": ["A separate calculation of its harmonic spectrum, by frozen waves, found no imaginary mode at its own wavevectors."]}, "run_times": {"this_property": ["r²SCAN relaxation in a fixed cell, 5 runs (10 atoms, 7×7×7 k-mesh): from 5 s (3 steps) to 10 s (4 steps) on 16 vCPUs (AMD EPYC), summing to 31 s.", "r²SCAN DFPT Γ-point phonons with their ground state, 3 runs (10 atoms, 98 k-points): 12 to 14 s each on 16 vCPUs (AMD EPYC), summing to 39 s.", "Together these used 19 vCPU-minutes."]}}